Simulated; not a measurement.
{"formula": "Ba4CuAu3", "space_group": "Pmm2", "property": "relaxed structure and formation energy", "method": {"name": "r²SCAN", "program": "dft", "known_error": "On alloys and other crystals with few anions or none in our tests, it missed measured formation enthalpies by 0.05 eV per atom and volumes by 1.5% on average. Its competing phases and elements may have used any of our builds. Put on one zero, their energies agreed within 0.13 meV per atom in nine of ten, but about one magnetic run in fifty ended in another state."}, "notes": ["A learned potential took the relaxation's first steps, and DFT finished it. No distortion of lower symmetry was looked for, except any that an order of spins or orbitals brings, so the crystal may be unstable against one.", "The values with spin–orbit coupling rest on a further run, with no atom moved. All the others leave it out.", "The hull is built from a list of measured and predicted phases of these elements, in the same method. Most of those were relaxed by a learned potential and then loosely by DFT, which in a few left the potential's cell as it was.", "In our tests the cohesive energies of 22 transition metals missed by 0.4 eV per atom on average, and a compound carries its elements' errors in proportion.", "The states at the Fermi level are averaged over about 0.1 eV.", "A label such as Ba1 counts that element's sites, in the structure's order.", "The formation energy is relative to bcc Ba, fcc Cu and fcc Au.", "Our list of phases has no other structure of this formula, so none was compared."], "structure": {"cell": {"a": 4.556, "b": 4.808, "c": 12.24}, "sites": [["Ba", "1a", 0, 0, 0], ["Ba", "1b", 0, 0.5, 0.2718], ["Ba", "1c", 0.5, 0, 0.4979], ["Ba", "1d", 0.5, 0.5, 0.7725], ["Cu", "1a", 0, 0, 0.6902], ["Au", "1b", 0, 0.5, 0.5741], ["Au", "1c", 0.5, 0, 0.2141], ["Au", "1d", 0.5, 0.5, 0.0563]], "relaxed_in": "r²SCAN", "before_relaxation": {"source": "a calculated one from the Alexandria database", "space_group": "Pmm2", "cell": {"a": 4.612, "b": 4.844, "c": 12.421}, "sites": [["Ba", "1a", 0, 0, 0], ["Ba", "1b", 0, 0.5, 0.273], ["Ba", "1c", 0.5, 0, 0.4993], ["Ba", "1d", 0.5, 0.5, 0.7736], ["Cu", "1a", 0, 0, 0.6947], ["Au", "1b", 0, 0.5, 0.5747], ["Au", "1c", 0.5, 0, 0.2147], ["Au", "1d", 0.5, 0.5, 0.0568]]}}, "values": {"formation_energy_eV_per_atom": -0.583, "energy_above_hull_meV_per_atom": 25, "cohesive_energy_eV_per_atom": 3.37, "band_gap_eV": 0.0, "states_at_fermi_level_per_eV_per_atom": 0.73, "unenhanced_sommerfeld_coefficient_mJ_per_K2_per_mol_of_atoms": 1.71, "density_g_per_cm3": 7.45, "volume_Å3_per_atom": 33.52, "magnetic_order": "none", "formation_energy_with_spin_orbit_eV_per_atom": -0.581, "band_gap_with_spin_orbit_eV": 0.0, "states_at_fermi_level_with_spin_orbit_per_eV_per_atom": 0.74, "dimensions_of_bonding": 3, "is_polar": true, "nearest_neighbours_Å": {"Cu–Au": 2.79, "Au–Au": 3.08, "Ba–Cu": 3.28, "Ba–Au": 3.33}, "neighbours": {"Ba1": "6 Au (4 at 3.38 and 2 at 3.47 Å), 1 Cu at 3.79 Å and 6 Ba (2 at 4.11 and 4 at 4.33 Å)", "Ba2": "7 Au (4 at 3.39, 2 at 3.49 and 1 at 3.70 Å) and 6 Ba (2 at 4.11 and 4 at 4.32 Å)", "Ba3": "2 Cu at 3.28 Å, 5 Au (4 at 3.44 and 1 at 3.47 Å) and 6 Ba (2 at 4.13 and 4 at 4.32 Å)", "Ba4": "3 Au (2 at 3.33 and 1 at 3.47 Å), 4 Cu at 3.46 Å and 6 Ba (2 at 4.13 and 4 at 4.33 Å)", "Cu": "2 Au at 2.79 Å (119° apart) and 7 Ba (2 at 3.28, 4 at 3.46 and 1 at 3.79 Å)", "Au1": "2 Cu at 2.79 Å (119° apart) and 7 Ba (2 at 3.33, 4 at 3.44 and 1 at 3.70 Å)", "Au2 and Au3": "2 Au at 3.08 Å and 7 Ba at 3.38 to 3.49 Å"}, "lowest_mixture_of_other_formulas": [{"formula": "Ba3Au2", "space_group": "R-3", "share_of_atoms": 0.577, "formation_energy_eV_per_atom": -0.657, "structure_is_from": "the Materials Project"}, {"formula": "BaAu", "space_group": "Pnma", "share_of_atoms": 0.288, "formation_energy_eV_per_atom": -0.789, "structure_is_from": "the Materials Project"}, {"formula": "BaCu13", "space_group": "Fm-3c", "share_of_atoms": 0.135, "formation_energy_eV_per_atom": -0.011, "structure_is_from": "the Materials Project"}], "energy_above_that_mixture_meV_per_atom": 25}, "notes_on_the_results": {"notes": ["The relaxed crystal is itself among the listed phases, one from Alexandria.", "No lower state came from starting with parallel or opposed spins."]}, "run_times": {"relaxation_and_ground_state": ["The learned potential PET-MAD, first guess at the structure, which DFT may not use (8 atoms): 11 s on 4 vCPUs (AMD EPYC).", "r²SCAN single point, 12 runs (8 atoms): from 13 s (120 k-points, light settings) to 33 s (120 k-points, spin-polarised, light settings) on 4 vCPUs (AMD EPYC), summing to 5.7 min.", "r²SCAN relaxation, 2 runs (8 atoms): 16 s (336 k-points, 4 steps) and 17 s (168 k-points, 5 steps) on 16 vCPUs (AMD EPYC).", "r²SCAN single point with band energies (8 atoms, 160 k-points, bands at 177 k-points): 17 s on 16 vCPUs (AMD EPYC).", "r²SCAN single point with density of states (8 atoms, 72 k-points, 576-point k-mesh for the density of states): 43 s on 4 vCPUs (AMD EPYC).", "r²SCAN+SOC single point with density of states (8 atoms, 72 k-points, 576-point k-mesh for the density of states): 40 s on 16 vCPUs (AMD EPYC).", "Together these used 50 vCPU-minutes."]}}